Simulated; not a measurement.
{"material": "YPtGe2", "space_group": "Immm (71)", "method": "Plane-wave PAW DFT in our DFT code, on a perfect, fully ordered crystal, which may really be disordered, or stable only at another pressure or temperature. The main method, r²SCAN, relaxed it at 0 K within its space group, and searched its primitive cell for a lower electronic or magnetic state. Its Fermi surface is in r²SCAN, PBEsol, LAK (the meta-GGA of Lebeda, Aschebrock and Kümmel), HSE06 and r²SCAN with spin–orbit coupling, all from that structure and any moments, with no further search. Spin–orbit coupling is left out unless it's named. The interpolated bands were cut into sheets at a row of energies, for a thermal mean at 295 K, and Chambers's formula was summed over the electrons' semiclassical orbits on them, without magnetic breakdown. Except in any section on phonons, the scattering isn't calculated. Every state is assumed to have either the same mean free path λ or the same relaxation time, whose size then cancels from the weak-field Hall coefficient. In r²SCAN, PBEsol, LAK, HSE06 and r²SCAN with spin–orbit coupling the sheets are the program's coarser ones, since the run with the usual ones failed. The Hall tensors for assumed scattering in r²SCAN, PBEsol, LAK, HSE06 and r²SCAN with spin–orbit coupling, at 295 K, and any bands' parts of them, come instead from further runs, in which our own code summed the weak-field limit of Chambers's formula over the sheets' triangles, with no orbits. Those sheets were cut at the usual accuracy, though in PBEsol, LAK, HSE06 and r²SCAN with spin–orbit coupling without the program's optional refinement.", "definitions": "The Hall tensor R is that of E = (R B) × J, and is negative for electrons. Its mean is a third of its trace. The Hall density is 1/|eR|, from that mean, and counts the carriers only for a single round pocket. ρλ is the resistivity times an equal path, and its mean is that of the mean conductivity. The Hall mobility is the size of the mean R over the mean resistivity, so in an anisotropic metal it mixes directions. It's left out where the anisotropy is extreme, or puts it above the mobility for every choice of axes. The ballistic conductance is per area of the named plane. x lies along a, y in the plane of a and b, and z at right angles to both.", "tests": "Our tests, as shares of a Hall tensor's largest component (or of 0.5e-10 m³/C, if that is more), for assumed scattering: in the main method, finer meshes and sheets moved about 4,000 metals' tensors at 0 K by a median 0.3%, about one in 100 by over 10%, and the worst by 56%. Our own sum over the triangles stands in for the orbits where the usual sheets failed, where ρλ differs over tenfold between directions, or where the tensors at 0 and 295 K lie very far apart. In PBEsol, VASP with BoltzTraP2 repeated 131 cells of up to 8 atoms within a median 2.5% for equal paths and 5% for equal times, though a tenth were over about 20% off, and the worst 73%. The finer settings moved the mean transverse magnetoresistance at 100 T nm by a median 0.3% of itself and up to 20%, where it's over 0.001%. HSE06's k-mesh is twice as coarse as the others', and neither it nor the phonons' meshes were tested.", "lab_check": "Our Hall coefficients missed their lab check, which was fixed beforehand for equal paths. In 15 nonmagnetic compounds at room temperature, two of them silicides and none an aluminide, the main method's differed from the measured ones by a median 59%, with one sign wrong, and 5 of 14 elements' signs were wrong too. For equal times the compounds' differed by 57%, with no sign wrong. With the phonons' own scattering they differed by 39%, with no sign wrong, in the 14 that gave a value. Most of the measurements are of films or were read off figures, and three doubtful ones were left out. Other studies of three of our worst misses, which we looked for only afterwards, differ from those used by up to tenfold and lie nearer to ours, so these figures may overstate our errors up to twofold.", "doubts": ["Some of these results are doubtful; see the notes after them."], "with_the_phonons'_scattering": "Its phonons weren't calculated, so its stability is unchecked too.", "Hall_coefficient_at_295_K_for_assumed_scattering_1e-10_m3_C": {"r²SCAN": {"equal_mean_free_paths": {"field along a": 1.64, "field along b": 2.35, "field along c": 7.38, "mean": 3.79}, "equal_relaxation_times": {"field along a": 8.56, "field along b": 3.3, "field along c": 7.67, "mean": 6.51}}, "PBEsol": {"equal_mean_free_paths": {"field along a": 0.973, "field along b": 1.66, "field along c": 6.57, "mean": 3.07}, "equal_relaxation_times": {"field along a": 8.26, "field along b": 2.5, "field along c": 7.76, "mean": 6.17}}, "LAK": {"equal_mean_free_paths": {"field along a": 7.26, "field along b": 3.38, "field along c": 8.49, "mean": 6.38}, "equal_relaxation_times": {"field along a": 12.1, "field along b": 3.88, "field along c": 7.6, "mean": 7.86}}, "HSE06": {"equal_mean_free_paths": {"field along a": 3.3, "field along b": 2.49, "field along c": 8.09, "mean": 4.63}, "equal_relaxation_times": {"field along a": 11.6, "field along b": 3.34, "field along c": 7.49, "mean": 7.47}}, "r²SCAN with spin–orbit coupling": {"equal_mean_free_paths": {"field along a": 3.46, "field along b": 3.57, "field along c": 7.97, "mean": 5.0}, "equal_relaxation_times": {"field along a": 14.6, "field along b": 5.13, "field along c": 7.33, "mean": 9.01}}}, "its_mean_for_equal_paths": {"sign": "All 5 methods with a value have it positive, though they share that assumption.", "range_across_methods_1e-10_m3_C": 3.31, "as_percent_of_their_mean_size": 72.0}, "from_that_mean": {"r²SCAN": {"sign": "as of holes", "Hall_density_1e22_per_cm3": 1.65, "Hall_density_per_atom": 0.318, "Hall_mobility_for_each_nm_of_path_cm2_V_s": 1.5}, "PBEsol": {"sign": "as of holes", "Hall_density_1e22_per_cm3": 2.04, "Hall_density_per_atom": 0.393, "Hall_mobility_for_each_nm_of_path_cm2_V_s": 1.27}, "LAK": {"sign": "as of holes", "Hall_density_1e22_per_cm3": 0.979, "Hall_density_per_atom": 0.189, "Hall_mobility_for_each_nm_of_path_cm2_V_s": 2.38}, "HSE06": {"sign": "as of holes", "Hall_density_1e22_per_cm3": 1.35, "Hall_density_per_atom": 0.26, "Hall_mobility_for_each_nm_of_path_cm2_V_s": 1.75}, "r²SCAN with spin–orbit coupling": {"sign": "as of holes", "Hall_density_1e22_per_cm3": 1.25, "Hall_density_per_atom": 0.241, "Hall_mobility_for_each_nm_of_path_cm2_V_s": 1.8}}, "by_band_in_r²SCAN_for_equal_paths": {"about": "The bands near the Fermi level, upwards in energy, but for those with next to no part. Two that a screw axis sticks together on a face of the zone count as one.", "bands": [{"percent_of_the_conductivity": 0.2, "part_of_the_mean_Hall_coefficient_1e-10_m3_C": 0.207}, {"percent_of_the_conductivity": 11.2, "part_of_the_mean_Hall_coefficient_1e-10_m3_C": 2.41}, {"percent_of_the_conductivity": 30.7, "part_of_the_mean_Hall_coefficient_1e-10_m3_C": 1.83}, {"percent_of_the_conductivity": 23.9, "part_of_the_mean_Hall_coefficient_1e-10_m3_C": 0.662}, {"percent_of_the_conductivity": 27.2, "part_of_the_mean_Hall_coefficient_1e-10_m3_C": 1.25}, {"percent_of_the_conductivity": 6.8, "part_of_the_mean_Hall_coefficient_1e-10_m3_C": -2.57}]}, "magnetoresistance": {"about": "The rise of the resistivity in a field, in % and to no finer than 0.001, for equal paths. It depends only on the field times the path. A mean is over fields and currents along x, y and z. These values have no lab check.", "transverse_mean": {"r²SCAN": {"100 T nm": 3.1, "1000 T nm": 69.0}, "PBEsol": {"100 T nm": 3.4, "1000 T nm": 75.0}, "LAK": {"100 T nm": 3.0, "1000 T nm": 64.0}, "HSE06": {"100 T nm": 3.1, "1000 T nm": 67.0}, "r²SCAN with spin–orbit coupling": {"100 T nm": 2.3, "1000 T nm": 62.0}}, "longitudinal_mean": {"r²SCAN": {"100 T nm": 1.5, "1000 T nm": 25.0}, "PBEsol": {"100 T nm": 1.7, "1000 T nm": 28.0}, "LAK": {"100 T nm": 1.4, "1000 T nm": 24.0}, "HSE06": {"100 T nm": 1.5, "1000 T nm": 26.0}, "r²SCAN with spin–orbit coupling": {"100 T nm": 1.1, "1000 T nm": 26.0}}, "in_r²SCAN_at_100_T_nm": {"field along x": {"current along x": 0.56, "current along y": 3.6, "current along z": 2.8}, "field along y": {"current along x": 1.7, "current along y": 2.7, "current along z": 4.0}, "field along z": {"current along x": 1.1, "current along y": 5.5, "current along z": 1.2}}}, "Fermi_surface": {"r²SCAN": {"rho_lambda_1e-16_ohm_m2": {"along a": 18.6, "along b": 42.6, "along c": 23.9, "mean": 25.2}, "mean_speed_1e5_m_s": 6.19, "ballistic_conductance_1e15_S_m2": {"(001)": 0.277, "(100)": 0.344, "(010)": 0.2, "(110)": 0.327, "(101)": 0.346, "(011)": 0.236, "(111)": 0.328}}, "PBEsol": {"rho_lambda_1e-16_ohm_m2": {"along a": 18.4, "along b": 39.9, "along c": 22.2, "mean": 24.1}, "mean_speed_1e5_m_s": 5.66, "ballistic_conductance_1e15_S_m2": {"(001)": 0.297, "(100)": 0.354, "(010)": 0.215, "(110)": 0.336, "(101)": 0.356, "(011)": 0.254, "(111)": 0.338}}, "LAK": {"rho_lambda_1e-16_ohm_m2": {"along a": 19.0, "along b": 45.5, "along c": 26.8, "mean": 26.8}, "mean_speed_1e5_m_s": 6.32, "ballistic_conductance_1e15_S_m2": {"(001)": 0.249, "(100)": 0.332, "(010)": 0.188, "(110)": 0.314, "(101)": 0.333, "(011)": 0.219, "(111)": 0.315}}, "HSE06": {"rho_lambda_1e-16_ohm_m2": {"along a": 18.5, "along b": 45.1, "along c": 26.7, "mean": 26.4}, "mean_speed_1e5_m_s": 6.95, "ballistic_conductance_1e15_S_m2": {"(001)": 0.253, "(100)": 0.341, "(010)": 0.19, "(110)": 0.322, "(101)": 0.34, "(011)": 0.221, "(111)": 0.322}}, "r²SCAN with spin–orbit coupling": {"rho_lambda_1e-16_ohm_m2": {"along a": 19.5, "along b": 51.6, "along c": 26.9, "mean": 27.8}, "mean_speed_1e5_m_s": 5.75, "ballistic_conductance_1e15_S_m2": {"(001)": 0.248, "(100)": 0.328, "(010)": 0.176, "(110)": 0.307, "(101)": 0.328, "(011)": 0.21, "(111)": 0.306}}}, "at_0_K": {"Hall_coefficient_1e-10_m3_C": {"r²SCAN": {"equal_mean_free_paths": {"field along a": 1.48, "field along b": 3.8, "field along c": 7.63, "mean": 4.3}, "equal_relaxation_times": {"field along a": 7.96, "field along b": 3.64, "field along c": 7.55, "mean": 6.38}}}, "largest_change_of_a_component_with_finer_meshes_and_sheets_in_r²SCAN": {"equal_mean_free_paths": {"1e-10_m3_C": 0.045, "percent_of_the_largest_component": 0.6}, "equal_relaxation_times": {"1e-10_m3_C": 0.027, "percent_of_the_largest_component": 0.3}}}, "copper_calculated_likewise": {"Hall_coefficient_at_295_K_1e-10_m3_C": {"with_the_phonons'_scattering": {"r²SCAN": -0.399, "PBEsol": -0.389, "RPBE": -0.477}, "equal_mean_free_paths": {"r²SCAN": -0.357, "PBEsol": -0.358, "LAK": -0.35, "HSE06": -0.375}, "equal_relaxation_times": {"r²SCAN": -0.452, "PBEsol": -0.453, "LAK": -0.444, "HSE06": -0.472}}, "transverse_magnetoresistance_at_100_T_nm_percent": {"r²SCAN": 0.027, "PBEsol": 0.027, "LAK": 0.027, "HSE06": 0.028}}, "structure_in_r²SCAN": {"conventional_cell": {"lengths_A": [4.3207, 8.6991, 16.4446], "angles_deg": [90.0, 90.0, 90.0]}, "primitive_vectors_A": [[-2.1604, 4.3495, 8.2223], [2.1604, -4.3495, 8.2223], [2.1604, 4.3495, -8.2223]], "fractional_sites": [["Y", 0.2389, 0.0, 0.2389], ["Y", 0.7611, 0.0, 0.7611], ["Y", 0.2008, 0.2008, 0.0], ["Y", 0.7992, 0.7992, 0.0], ["Pt", 0.5994, 0.3518, 0.2476], ["Pt", 0.1042, 0.3518, 0.7524], ["Pt", 0.8958, 0.6482, 0.2476], ["Pt", 0.4006, 0.6482, 0.7524], ["Ge", 0.4274, 0.4274, 0.0], ["Ge", 0.5726, 0.5726, 0.0], ["Ge", 0.0738, 0.5738, 0.5], ["Ge", 0.9262, 0.4262, 0.5], ["Ge", 0.551, 0.2013, 0.3497], ["Ge", 0.8516, 0.2013, 0.6503], ["Ge", 0.1484, 0.7987, 0.3497], ["Ge", 0.449, 0.7987, 0.6503]]}, "notes_on_the_results": {"doubts": ["In HSE06 the program warned of a possible lower state, with a gap or unpaired spins, though true metals can get that warning too. None was searched for.", "In r²SCAN its ρλ differs 2.3-fold between directions, so a polycrystal's Hall coefficient can lie far from this mean."]}, "run_times": ["relaxation of the crystal in our DFT code, with no result as it ran out of memory: 261 s on 32 vCPUs (AMD EPYC).", "r²SCAN relaxation of the crystal, with a search for lower electronic states, in our DFT code (16 atoms): 231 s on one H100.", "r²SCAN Fermi sheets at 295 K, with their orbits in a magnetic field, in our DFT code, in which at least one calculation stopped for want of memory: 597 s on 16 vCPUs (Intel Xeon).", "r²SCAN Fermi sheets at 295 K, with their orbits in a magnetic field, in our DFT code (16 atoms): 164 s on 16 vCPUs (AMD EPYC).", "r²SCAN Fermi sheets at 0 K, with their orbits in a magnetic field, in our DFT code, 2 runs (16 atoms): 237 to 1,276 s each on 16 vCPUs (AMD EPYC, Intel Xeon).", "PBEsol Fermi sheets at 295 K, with their orbits in a magnetic field, in our DFT code, in which at least one calculation stopped for want of memory: 345 s on 16 vCPUs (Intel Xeon).", "PBEsol Fermi sheets at 295 K, with their orbits in a magnetic field, in our DFT code (16 atoms): 204 s on 16 vCPUs (Intel Xeon).", "LAK Fermi sheets at 295 K, with their orbits in a magnetic field, in our DFT code, in which at least one calculation stopped for want of memory: 1,035 s on 16 vCPUs (Intel Xeon).", "LAK Fermi sheets at 295 K, with their orbits in a magnetic field, in our DFT code (16 atoms): 200 s on 16 vCPUs (Intel Xeon).", "HSE06 Fermi sheets at 295 K, with their orbits in a magnetic field, in our DFT code, in which at least one calculation stopped for want of memory: 1,377 s on 16 vCPUs (Intel Xeon).", "HSE06 Fermi sheets at 295 K, with their orbits in a magnetic field, in our DFT code (16 atoms): 131 s on 16 vCPUs (Intel Xeon).", "r²SCAN with spin–orbit coupling Fermi sheets at 295 K, with their orbits in a magnetic field, in our DFT code, in which at least one calculation stopped for want of memory, 2 runs: 582 to 953 s each on 16 vCPUs (Intel Xeon).", "r²SCAN with spin–orbit coupling Fermi sheets at 295 K, with their orbits in a magnetic field, in our DFT code, in which at least one calculation stopped for want of memory: 269 s on 32 vCPUs (Intel Xeon).", "r²SCAN with spin–orbit coupling Fermi sheets at 295 K, with their orbits in a magnetic field, in our DFT code (16 atoms): 254 s on 32 vCPUs (AMD EPYC).", "r²SCAN Fermi sheets at 295 K, for the sum over their triangles, in our DFT code (16 atoms): 2,350 s on 16 vCPUs (Intel Xeon).", "PBEsol Fermi sheets at 295 K, for the sum over their triangles, in our DFT code (16 atoms): 88 s on 16 vCPUs (AMD EPYC).", "LAK Fermi sheets at 295 K, for the sum over their triangles, in our DFT code (16 atoms): 280 s on 16 vCPUs (AMD EPYC).", "HSE06 Fermi sheets at 295 K, for the sum over their triangles, in our DFT code (16 atoms): 332 s on 16 vCPUs (AMD EPYC).", "r²SCAN with spin–orbit coupling Fermi sheets at 295 K, for the sum over their triangles, in our DFT code, in which at least one calculation stopped for want of memory: 299 s on 16 vCPUs (AMD EPYC).", "r²SCAN with spin–orbit coupling Fermi sheets at 295 K, for the sum over their triangles, in our DFT code, in which at least one calculation stopped for want of memory: 463 s on 32 vCPUs (AMD EPYC).", "r²SCAN with spin–orbit coupling Fermi sheets at 295 K, for the sum over their triangles, in our DFT code (16 atoms): 1,960 s on 32 vCPUs (AMD EPYC)."]}